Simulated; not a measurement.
{"formula": "HfCo6P4", "space_group": "P-6m2", "property": "plasma frequency and Fermi velocity", "method": {"name": "r²SCAN", "program": "The DFT code and BoltzTraP2 26.3.1", "known_error": "In our tests on 28 metals, its plasma frequencies missed the measured ones by 13% in the median and were mostly too high, most of all in the magnets Fe and FeSn, at 1.7 and 2.6 times the measured."}, "notes": ["BoltzTraP2 interpolated the bands from 140 irreducible k-points. The sums over the Fermi surface are at 300 K, without spin–orbit coupling. The plasma frequency is Drude's, unscreened. All electrons are taken to have one mean free path λ, which isn't calculated. Correlations that make electrons heavier are left out.", "These are the figures of the magnetic order that is given, and can change much with that order.", "The remaining notes are on the crystal's structure and ground state.", "r²SCAN puts the magnetic metals Cr, Fe and Co too low in energy beside many of their compounds, so one that has been made can seem unstable, most of all where that element is among its competing phases.", "r²SCAN can give a metal moments that are too large, or that the real one lacks, and can choose the wrong order."], "values": {"plasma_frequency_eV": 2.23, "rms_fermi_velocity_1e5_m_per_s": 2.77, "resistivity_times_mean_free_path_1e-16_ohm_m2": 30.2, "lowest_plasma_frequency_eV": 2.02, "highest_plasma_frequency_eV": 2.62, "resistivity_times_mean_free_path_along_best_axis_1e-16_ohm_m2": 21.4, "resistivity_times_mean_free_path_along_worst_axis_1e-16_ohm_m2": 38.1, "spin_polarisation_of_current_percent": 93}, "structure": {"cell": {"a": 6.46, "c": 3.451}, "sites": [["Hf", "1a", 0, 0, 0], ["Co", "3j", 0.5337, 0.4663, 0], ["Co", "3k", 0.1993, 0.8007, 0.5], ["P", "1c", "1/3", "2/3", 0], ["P", "3k", 0.812, 0.188, 0.5]], "relaxed_in": "r²SCAN", "starting_structure": "a calculated one, made by putting other elements into a structure from the Materials Project or the Crystallography Open Database and relaxing it with the learned potential PET-OMat"}, "ground_state": {"method": "r²SCAN", "program": "dft", "energy_above_hull_meV_per_atom": 41, "magnetic_order": "ferromagnetic"}, "notes_on_the_results": {"notes": ["The plasma frequency is 2.02 eV in the ab plane and 2.62 along c, with a root mean square of 2.23.", "The resistivity times λ is 38.1 × 10⁻¹⁶ Ω m² in the ab plane and 21.4 along c, with a harmonic mean of 30.2.", "The mean plasma frequency is 2.19 eV for the majority spin and 0.43 eV for the minority spin, which add in squares. In these sums the two spins have 0.21 and 0.07 states per eV and atom, with root-mean-square velocities of 3.16 and 1.06 × 10⁵ m/s. With one relaxation time, the current's spin polarisation is 93%, in favour of the majority spin."]}, "run_times": {"this_property": ["r²SCAN single point with band energies, 3 runs (11 atoms, 896 k-points, spin-polarised): from 24 s (bands at 64 k-points) to 53 s (bands at 320 k-points) on 16 vCPUs (AMD EPYC), summing to 1.7 min.", "BoltzTraP2, band interpolation and Boltzmann transport, 2 runs (11 atoms, 11 bands): 5 s (64 irreducible k-points) and 6 s (140 irreducible k-points) on 4 vCPUs (Intel Xeon).", "Together these used 28 vCPU-minutes."]}}